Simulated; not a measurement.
{"material": "amorphous SiO₂/largely crystalline HfO₂ with an oxide layer of 75% Zr and 25% Pb", "family": "dipole layers between amorphous silica and largely crystalline hafnia", "design": {"dopant": "Zr", "codopant": "Pb", "share": 25}, "added_cations_1e14_per_cm2": {"Pb": 1.81, "Zr": 5.44}, "method": "Learned potentials made this structure. NEP89 quenched the two films, and PET-MAD relaxed them, and then, with every mass set to 25 u, melted the middle of the stack at 5000 K, held it at 3200 K for 4.5 ps, cooled it to 1400 K in 9 ps and then to 100 K, and relaxed it. r²SCAN at 500 eV (PAW, Γ point, dipole correction) then relaxed it for up to 12 steps, towards 0.12 eV/Å. Atoms tagged 0 stayed where the potentials put them, and those tagged 2 moved as one body. The undoped stacks' and crystalline oxides' values were calculated beforehand in the DFT code, with the same PAW files. A threshold shift is the vacuum step of a blank, which is the same stack with a layer of HfO₂, less this stack's.", "check_against_measurements": "This method missed its check: for six elements, differences between mean shifts were 0.32 V off, where 0.25 was allowed and predicting no change gives 0.44. That supports a large change's direction, and not its size. The other quantities are unchecked. No measured shift was compared for Pb. No measured shift was compared for Zr.", "limits": "There is no silicon channel, gate metal or fixed charge, and the layer was put at the interface by hand. The potentials have no explicit long-range electrostatics. PET-MAD's energies favour large dipoles more than r²SCAN's do, so it probably exaggerates differences between layers. The slab's free faces can set its gap. The melt's height is fixed by an assumed volume for each oxide, which the added thickness mostly repeats.", "note": "This is one small glass. Its step scatters from glass to glass by 0.6 to 1.2 V, depending on the layer, so only the mean of many is a prediction. A state's shares are as the DFT code divides it among the atoms, and another division would give other shares.", "zero_of_the_shifts": "The blank only adds HfO₂ to HfO₂, which should shift nothing, yet its vacuum step lies 0.26 ± 0.05 V from that of the stack with no layer, for an unknown cause. So the zero of these shifts is unsure by about that much, and those from the blank were mostly more negative than the measured ones. This layer's mean shift is negative from the blank and positive from the stack with no layer, so the calculation doesn't show which way it moves a threshold.", "threshold_shift_of_all_cells_V": {"mean": -0.246, "standard_error": 0.059, "cells": 128, "mean_from_the_stack_with_no_layer": 0.019}, "r2SCAN": {"vacuum_step_hafnia_less_silica_eV": -1.808, "slab_gap_eV": 4.034, "highest_filled_state_shares": {"Si": 0.01, "O": 0.85, "Hf": 0.02, "Zr": 0.03, "Pb": 0.1}, "lowest_empty_state_shares": {"Si": 0.0, "O": 0.39, "Hf": 0.58, "Zr": 0.03, "Pb": 0.0}, "threshold_shift_V": 1.187, "largest_force_left_eV_per_angstrom": 0.769, "dopants": {"Pb": {"effective_coordination_number": 3.81, "oxygen_bond_angstrom": 2.379, "share_of_its_oxygens_on_Si": 0.5, "share_of_its_oxygens_on_Hf": 0.5}, "Zr": {"effective_coordination_number": 5.16, "oxygen_bond_angstrom": 2.068, "share_of_its_oxygens_on_Si": 0.48, "share_of_its_oxygens_on_Hf": 0.4}}, "Si_O_Si_bridges": 41, "oxygens_on_one_Si": 14, "O_O_bonds": 0}, "structure_from_the_learned_potentials": {"cell_angstrom": [10.5, 10.5, 30.0], "elements": "Si O O Si Si O O O O Si O O O Si O Si O Si O O O O Si O Si Si Si Si O O Si O O O Si Si Si Si O O O O Si O O O Si O O O O O O O O Si O O O O O O O O O Si O Si O Si O Si O O O Hf O O Hf O Hf Hf Hf O O Hf Hf O Hf O O O Hf O Hf O O O O O Hf Hf O O Hf O Hf O O O O O O Hf Hf O O Hf O O O O O Hf O Hf O O O Hf O Hf O O O Hf Hf O O Hf O O O O O O O O O O O Zr O Zr O O Zr O O Zr Pb O Pb O Zr Zr", "tags": "0111101011101010110111000111001100110100100001010011111111011110001000012122112121212112222112111121222122111121111221221211222222122112121121211111111111111111111111", "positions_angstrom": [[6.169, 8.598, 8.827], [9.495, 0.208, 12.955], [9.99, 3.257, 10.01], [8.655, 1.31, 12.107], [7.922, 6.183, 11.821], [3.147, 6.063, 7.068], [2.805, 8.518, 10.587], [7.966, 6.501, 6.325], [5.408, 8.13, 10.134], [6.4, 6.771, 14.673], [9.218, 5.196, 11.827], [3.481, 0.656, 8.488], [6.166, 9.784, 17.037], [1.668, 5.991, 7.758], [4.574, 9.018, 12.387], [1.436, 3.488, 6.459], [3.344, 9.277, 15.05], [9.808, 0.001, 14.545], [7.749, 8.847, 9.019], [7.32, 3.187, 18.86], [4.87, 1.418, 10.486], [0.049, 8.569, 9.842], [9.06, 3.06, 6.805], [9.16, 4.525, 7.449], [2.323, 1.757, 8.676], [10.066, 3.82, 11.535], [5.338, 5.15, 11.577], [1.395, 7.718, 10.368], [2.502, 4.258, 5.446], [5.231, 5.897, 5.668], [9.009, 7.996, 9.664], [1.062, 4.04, 12.117], [0.892, 1.212, 9.197], [1.892, 6.64, 9.238], [4.219, 7.993, 11.207], [2.2, 3.577, 13.189], [6.396, 6.218, 6.812], [1.86, 9.274, 15.651], [6.425, 4.864, 7.749], [9.197, 1.808, 7.838], [7.339, 6.419, 13.331], [5.918, 7.503, 7.668], [6.14, 3.351, 7.172], [2.119, 2.193, 7.123], [5.834, 2.175, 8.242], [2.751, 2.845, 9.757], [3.899, 4.96, 6.096], [1.338, 7.741, 15.496], [10.445, 3.09, 5.864], [4.702, 3.563, 6.423], [4.595, 3.711, 15.459], [6.739, 5.642, 10.901], [1.056, 7.052, 11.77], [9.613, 1.403, 15.424], [4.341, 6.439, 11.723], [3.956, 2.743, 10.822], [4.746, 4.105, 10.514], [8.931, 0.983, 10.484], [7.493, 2.953, 6.29], [3.353, 2.76, 12.336], [8.52, 7.561, 11.183], [7.154, 1.484, 12.686], [1.625, 2.639, 14.379], [9.209, 6.753, 8.656], [0.376, 6.528, 6.838], [5.028, 0.92, 8.906], [10.451, 4.856, 15.54], [9.854, 1.72, 9.321], [5.696, 10.062, 8.406], [9.309, 6.097, 7.208], [1.32, 4.409, 7.819], [3.755, 5.1, 15.255], [7.479, 10.042, 22.736], [9.329, 6.074, 20.466], [2.225, 2.306, 24.502], [5.729, 3.678, 23.026], [9.19, 8.585, 20.924], [2.254, 8.577, 20.911], [3.981, 6.261, 24.129], [3.947, 0.576, 18.813], [2.229, 3.676, 23.029], [2.23, 9.829, 19.144], [9.228, 8.928, 23.029], [5.693, 0.832, 20.604], [5.731, 5.116, 24.553], [7.426, 1.917, 20.48], [0.55, 7.159, 20.48], [7.477, 7.516, 22.545], [0.481, 6.263, 24.129], [0.476, 7.515, 22.545], [9.228, 7.557, 24.502], [5.784, 8.612, 20.815], [9.317, 9.848, 19.259], [5.73, 10.366, 24.552], [2.549, 4.576, 18.682], [0.487, 0.578, 18.993], [9.346, 3.384, 20.686], [5.771, 6.079, 20.771], [2.226, 7.556, 24.504], [0.509, 5.271, 18.49], [2.228, 8.927, 23.03], [7.48, 6.263, 24.128], [3.973, 7.515, 22.546], [8.997, 10.166, 17.279], [0.479, 1.013, 24.127], [0.479, 10.04, 22.739], [0.54, 1.882, 20.489], [7.438, 5.717, 18.884], [0.513, 8.476, 19.006], [2.232, 6.063, 20.279], [0.475, 2.264, 22.543], [2.791, 4.91, 13.921], [7.538, 8.509, 18.854], [9.07, 4.54, 19.039], [7.514, 7.221, 20.415], [9.229, 10.366, 24.552], [3.972, 2.264, 22.543], [5.774, 4.628, 19.333], [0.48, 4.792, 22.739], [2.229, 10.365, 24.553], [2.277, 0.795, 20.738], [5.726, 2.308, 24.498], [2.105, 3.349, 20.465], [4.009, 7.215, 20.395], [2.232, 5.115, 24.554], [3.979, 1.014, 24.127], [9.226, 2.308, 24.498], [3.979, 4.791, 22.739], [5.726, 7.557, 24.5], [9.229, 3.678, 23.027], [4.809, 1.153, 14.253], [7.48, 1.014, 24.125], [3.978, 10.04, 22.739], [9.21, 0.841, 20.748], [4.212, 3.251, 18.778], [5.728, 8.928, 23.028], [3.972, 1.934, 20.376], [7.474, 2.267, 22.542], [5.712, 3.37, 20.932], [5.691, 9.822, 19.017], [9.23, 5.116, 24.552], [9.411, 7.278, 17.107], [7.48, 4.793, 22.737], [3.972, 8.572, 18.933], [1.976, 9.87, 17.124], [9.521, 3.0, 17.612], [4.859, 6.248, 14.805], [0.888, 10.132, 14.664], [8.902, 9.228, 14.934], [6.987, 2.299, 15.749], [5.699, 4.301, 12.908], [8.149, 1.557, 17.116], [2.771, 5.4, 16.571], [0.437, 2.997, 15.976], [1.831, 2.983, 17.417], [4.207, 5.788, 18.825], [7.791, 8.505, 16.534], [9.365, 2.726, 12.482], [7.217, 6.542, 16.018], [4.947, 9.696, 14.139], [3.751, 1.808, 16.615], [7.495, 0.623, 18.921], [10.362, 7.203, 13.497], [6.383, 8.416, 14.666], [0.505, 6.365, 16.695], [6.032, 2.644, 14.026]]}, "structure_after_r2SCAN": {"cell_angstrom": [10.5, 10.5, 30.0], "elements": "Si O O Si Si O O O O Si O O O Si O Si O Si O O O O Si O Si Si Si Si O O Si O O O Si Si Si Si O O O O Si O O O Si O O O O O O O O Si O O O O O O O O O Si O Si O Si O Si O O O Hf O O Hf O Hf Hf Hf O O Hf Hf O Hf O O O Hf O Hf O O O O O Hf Hf O O Hf O Hf O O O O O O Hf Hf O O Hf O O O O O Hf O Hf O O O Hf O Hf O O O Hf Hf O O Hf O O O O O O O O O O O Zr O Zr O O Zr O O Zr Pb O Pb O Zr Zr", "tags": "0111101011101010110111000111001100110100100001010011111111011110001000012122112121212112222112111121222122111121111221221211222222122112121121211111111111111111111111", "positions_angstrom": [[6.169, 8.598, 8.827], [10.04, 0.343, 12.797], [10.012, 3.197, 10.107], [8.766, 1.081, 12.092], [8.019, 6.207, 11.763], [3.147, 6.063, 7.068], [2.784, 8.463, 10.729], [7.966, 6.501, 6.325], [5.305, 7.965, 9.974], [6.601, 6.854, 14.613], [9.276, 5.176, 11.819], [3.481, 0.656, 8.488], [7.062, 10.089, 16.832], [1.668, 5.991, 7.758], [4.871, 9.051, 12.124], [1.436, 3.488, 6.459], [4.012, 9.408, 14.648], [10.354, -0.078, 14.352], [7.749, 8.847, 9.019], [7.952, 2.806, 18.502], [4.92, 1.448, 10.477], [0.079, 8.594, 9.792], [9.06, 3.06, 6.805], [9.16, 4.525, 7.449], [2.323, 1.757, 8.676], [9.981, 3.72, 11.648], [5.449, 5.159, 11.497], [1.376, 7.698, 10.372], [2.502, 4.258, 5.446], [5.231, 5.897, 5.668], [9.037, 8.017, 9.638], [0.926, 3.82, 12.416], [0.892, 1.212, 9.197], [1.892, 6.64, 9.238], [4.258, 7.939, 11.171], [2.318, 3.473, 13.241], [6.396, 6.218, 6.812], [2.58, 9.177, 15.31], [6.425, 4.864, 7.749], [9.197, 1.808, 7.838], [7.475, 6.424, 13.275], [5.918, 7.503, 7.668], [6.14, 3.351, 7.172], [2.119, 2.193, 7.123], [5.834, 2.175, 8.242], [2.791, 2.846, 9.73], [3.899, 4.96, 6.096], [2.04, 7.622, 15.284], [10.445, 3.09, 5.864], [4.702, 3.563, 6.423], [5.058, 3.716, 15.334], [6.831, 5.693, 10.824], [0.932, 6.994, 11.721], [10.045, 1.251, 15.299], [4.434, 6.42, 11.771], [4.018, 2.794, 10.768], [4.786, 4.163, 10.424], [8.96, 0.893, 10.448], [7.493, 2.953, 6.29], [3.39, 2.788, 12.247], [8.583, 7.596, 11.158], [7.326, 0.784, 12.797], [2.002, 2.458, 14.439], [9.209, 6.753, 8.656], [0.376, 6.528, 6.838], [5.028, 0.92, 8.906], [10.929, 4.633, 16.049], [9.854, 1.72, 9.321], [5.696, 10.062, 8.406], [9.309, 6.097, 7.208], [1.32, 4.409, 7.819], [4.109, 5.024, 15.138], [8.275, 9.708, 22.425], [10.014, 5.747, 20.279], [3.022, 1.972, 24.19], [6.526, 3.344, 22.715], [10.032, 8.247, 20.527], [3.003, 8.259, 20.56], [4.777, 5.927, 23.818], [4.725, 0.288, 18.539], [3.025, 3.342, 22.717], [3.07, 9.495, 18.826], [10.025, 8.594, 22.718], [6.454, 0.559, 20.341], [6.528, 4.782, 24.241], [8.236, 1.663, 20.211], [1.34, 6.726, 20.16], [8.274, 7.182, 22.233], [1.277, 5.929, 23.818], [1.272, 7.181, 22.233], [10.025, 7.224, 24.191], [6.576, 8.33, 20.553], [10.058, 9.591, 18.976], [6.527, 10.032, 24.24], [3.288, 4.334, 18.54], [1.287, 0.078, 18.769], [10.024, 3.095, 20.457], [6.57, 5.787, 20.446], [3.022, 7.222, 24.193], [1.236, 5.118, 18.549], [3.024, 8.593, 22.719], [8.277, 5.929, 23.817], [4.77, 7.181, 22.234], [9.713, 9.905, 17.017], [1.276, 0.68, 23.815], [1.275, 9.707, 22.427], [1.318, 1.561, 20.138], [8.235, 5.382, 18.562], [1.453, 7.843, 18.475], [3.098, 5.724, 20.166], [1.272, 1.93, 22.231], [2.985, 4.814, 13.922], [8.163, 8.202, 18.493], [9.847, 4.23, 18.793], [8.283, 6.904, 20.084], [10.025, 10.032, 24.241], [4.769, 1.93, 22.232], [6.527, 4.328, 19.004], [1.277, 4.458, 22.428], [3.026, 10.031, 24.242], [3.052, 0.493, 20.409], [6.523, 1.974, 24.186], [2.91, 3.048, 20.331], [4.82, 6.919, 20.096], [3.028, 4.781, 24.242], [4.776, 0.68, 23.816], [10.023, 1.974, 24.187], [4.776, 4.457, 22.427], [6.523, 7.223, 24.189], [10.026, 3.344, 22.715], [5.123, 1.354, 14.095], [8.276, 0.68, 23.814], [4.775, 9.706, 22.428], [10.058, 0.562, 20.502], [4.932, 2.988, 18.543], [6.525, 8.594, 22.716], [4.722, 1.66, 20.109], [8.271, 1.933, 22.23], [6.52, 3.092, 20.63], [6.467, 9.604, 18.839], [10.027, 4.782, 24.241], [10.011, 7.211, 16.604], [8.276, 4.459, 22.425], [4.825, 8.282, 18.623], [2.786, 9.714, 16.817], [10.272, 2.402, 17.796], [5.09, 6.265, 14.704], [1.413, 10.015, 14.512], [9.4, 9.112, 14.562], [7.446, 2.207, 15.615], [5.902, 4.235, 12.745], [8.559, 1.202, 16.901], [3.235, 5.268, 16.525], [0.943, 2.769, 16.123], [2.446, 2.709, 17.476], [4.973, 5.515, 18.532], [8.386, 8.406, 16.252], [8.93, 2.708, 12.439], [7.478, 6.574, 15.917], [5.621, 9.953, 13.625], [4.278, 1.516, 16.408], [8.334, 0.227, 18.849], [10.646, 6.864, 13.665], [6.674, 8.494, 14.57], [1.246, 6.448, 16.773], [6.446, 2.724, 13.976]]}, "run_times": ["melt and quench of 2 cells with the learned potential PET-MAD, 64 runs (166 atoms): 2,293 to 5,320 s each on 4 vCPUs (AMD EPYC, Intel Xeon).", "r²SCAN relaxation, 128 runs (166 atoms): 128 to 1,080 s each on 16 vCPUs (AMD EPYC, Intel Xeon).", "HSE06 single point, 4 runs (166 atoms): 468 to 737 s each on 16 vCPUs (AMD EPYC, Intel Xeon)."]}